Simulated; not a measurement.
{"formula": "Ca2ZnO3", "space_group": "Immm", "property": "Seebeck coefficient against doping and temperature", "of": {"carriers": "electrons"}, "method": {"name": "Boltzmann equation at a constant relaxation time, on r²SCAN's bands with spin–orbit coupling", "program": "The DFT code and BoltzTraP2 26.3.1", "known_error": "In our only tests with gaps over 1 eV in r²SCAN, on three oxides and TiCoSb, whose gaps reach 2.2 eV, it fell short of all 14 measured coefficients, typically by a third."}, "notes": ["BoltzTraP2 interpolated the bands from 593 k-points that symmetry leaves distinct, and misses further points near the edges by about 1 meV.", "Each mass is that of one parabolic band with as many electrons and the same conductivity or Seebeck coefficient.", "The values without an axis are for grains of all orientations side by side.", "While one sign of carrier conducts, the coefficient depends on how the relaxation time changes with energy, and not on its length. The second set of values has scattering in proportion to the density of states, which in doped crystals missed measurements by more, nearly always falling short, and sometimes had the wrong sign.", "The highest power factor is sought among the dopings of 10¹⁷ to 10²¹ per cm³ that give the coefficient the carriers' own sign, and leave the Fermi level within 0.5 eV of the gap.", "Doping only moves the Fermi level in the static crystal's bands, which is crude at 10²¹ per cm³. Phonon drag and polarons are left out, and whether the crystal can be so doped or so heated isn't calculated.", "The remaining notes are on the crystal's structure and ground state.", "The gap in r²SCAN is typically 20 to 30% too narrow, by our tests."], "caution": "Some of these results are doubtful; see the notes after them.", "values": {"net_doping_per_cm3": [1e+18, 1e+19, 1e+20, 1e+21], "seebeck_coefficient_microvolt_per_K": {"300 K": [-370, -183, -54, null], "600 K": [-461, -267, -103, null], "900 K": [-516, -320, -142, null]}, "seebeck_coefficient_with_scattering_by_density_of_states_microvolt_per_K": {"300 K": [-320, -141, -31, null], "600 K": [-410, -218, -65, null], "900 K": [-462, -267, -96, null]}, "seebeck_coefficient_by_axis_microvolt_per_K": {"a": {"300 K": [-370, -183, -55, null], "600 K": [-461, -267, -103, null], "900 K": [-516, -320, -142, null]}, "b": {"300 K": [-371, -184, -56, null], "600 K": [-463, -269, -105, null], "900 K": [-519, -323, -146, null]}, "c": {"300 K": [-369, -182, -53, null], "600 K": [-459, -265, -100, null], "900 K": [-513, -316, -138, null]}}, "conductivity_over_relaxation_time_1e18_per_ohm_m_s": {"300 K": [0.072, 0.71, 6.5, null], "600 K": [0.069, 0.68, 6.4, null], "900 K": [0.066, 0.65, 6.2, null]}, "conductivity_over_relaxation_time_by_axis_1e18_per_ohm_m_s": {"a": {"300 K": [0.079, 0.78, 7.2, null], "600 K": [0.076, 0.75, 7.0, null], "900 K": [0.072, 0.72, 6.8, null]}, "b": {"300 K": [0.069, 0.68, 6.4, null], "600 K": [0.066, 0.66, 6.3, null], "900 K": [0.064, 0.64, 6.1, null]}, "c": {"300 K": [0.067, 0.67, 6.0, null], "600 K": [0.064, 0.63, 5.8, null], "900 K": [0.06, 0.6, 5.6, null]}}, "fermi_level_above_the_conduction_band_bottom_eV": {"300 K": [-0.04, 0.03, 0.19, null], "600 K": [-0.15, -0.02, 0.18, null], "900 K": [-0.27, -0.09, 0.16, null]}, "conductivity_mass_in_electron_masses": {"300 K": [0.39, 0.4, 0.43, null], "600 K": [0.41, 0.41, 0.44, null], "900 K": [0.43, 0.43, 0.46, null]}, "seebeck_mass_in_electron_masses": {"300 K": [0.38, 0.38, 0.4, null], "600 K": [0.39, 0.39, 0.4, null], "900 K": [0.4, 0.4, 0.41, null]}, "highest_power_factor_over_relaxation_time_1e10_W_per_m_K2_s": {"300 K": 2.5, "600 K": 7.0, "900 K": 13}, "doping_at_that_power_factor_per_cm3": {"300 K": 2e+19, "600 K": 6e+19, "900 K": 1e+20}, "seebeck_coefficient_at_that_power_factor_microvolt_per_K": {"300 K": -130, "600 K": -135, "900 K": -135}, "gap_of_these_bands_eV": 3.46}, "structure": {"cell": {"a": 3.251, "b": 4.703, "c": 9.702}, "sites": [["Ca", "4i", 0, 0, 0.3353], ["Zn", "2a", 0, 0, 0], ["O", "2d", 0.5, 0, 0.5], ["O", "4j", 0.5, 0, 0.1529]], "relaxed_in": "r²SCAN", "starting_structure": "a calculated one from the Alexandria database"}, "ground_state": {"method": "r²SCAN", "program": "dft", "energy_above_hull_meV_per_atom": 90, "magnetic_order": "none"}, "notes_on_the_results": {"notes": ["The bands have a gap of 3.46 eV, against a gap of 3.46 eV without spin–orbit coupling.", "Within 0.3 eV of their bottom, the conduction bands have minima at Γ (one valley).", "A null Seebeck coefficient at one doping is where the Fermi level would lie over 0.5 eV beyond the gap, which wasn't calculated.", "The remaining notes are on the crystal's structure and ground state.", "The crystal's relaxation began in space group C2/m with 6 atoms in the primitive cell, and ended within 0.03 Å of the higher symmetry of space group Immm."]}, "run_times": {"this_property": ["r²SCAN+SOC single point with band energies, 3 runs (6 atoms, 128 k-points): from 8 s (bands at 138 k-points) to 17 s (bands at 302 k-points) on 16 vCPUs (AMD EPYC), summing to 37 s.", "BoltzTraP2, band interpolation and Boltzmann transport (6 atoms, 6 bands, 593 irreducible k-points): 10 s on 4 vCPUs (AMD EPYC).", "BoltzTraP2, band interpolation and search for valleys (6 atoms, 6 bands, 593 irreducible k-points): 7 s on 4 vCPUs (AMD EPYC).", "Together these used 11 vCPU-minutes."]}}